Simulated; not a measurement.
{"formula": "RuOF", "space_group": "P4_12_12", "property": "plasma frequency and Fermi velocity", "method": {"name": "r²SCAN", "program": "The DFT code and BoltzTraP2 26.3.1", "known_error": "In our tests on 28 metals, its plasma frequencies missed the measured ones by 13% in the median and were mostly too high, most of all in the magnets Fe and FeSn, at 1.7 and 2.6 times the measured."}, "notes": ["BoltzTraP2 interpolated the bands from 2370 irreducible k-points. The sums over the Fermi surface are at 300 K, without spin–orbit coupling. The plasma frequency is Drude's, unscreened. All electrons are taken to have one mean free path λ, which isn't calculated. Correlations that make electrons heavier are left out."], "caution": "Some of these results are doubtful; see the notes after them.", "structure": {"cell": {"a": 4.648, "c": 6.301}, "sites": [["Ru", "4a", 0.0302, 0.0302, 0], ["O", "4a", 0.3208, 0.3208, 0], ["F", "4a", 0.708, 0.708, 0]], "relaxed_in": "r²SCAN", "starting_structure": "a calculated one from the Open Quantum Materials Database"}, "values": {"plasma_frequency_eV": 0.27, "rms_fermi_velocity_1e5_m_per_s": 1.68, "resistivity_times_mean_free_path_1e-16_ohm_m2": null, "lowest_plasma_frequency_eV": 0.23, "highest_plasma_frequency_eV": 0.32, "resistivity_times_mean_free_path_along_best_axis_1e-16_ohm_m2": null, "resistivity_times_mean_free_path_along_worst_axis_1e-16_ohm_m2": null}, "ground_state": {"method": "r²SCAN", "program": "dft", "energy_above_hull_meV_per_atom": 118, "magnetic_order": "none"}, "notes_on_the_results": {"notes": ["The plasma frequency is 0.23 eV in the ab plane and 0.32 along c, with a root mean square of 0.27. On their own k-mesh, these sums have 0.011 states per eV and atom at the Fermi level.", "The resistivity times λ is 1500 × 10⁻¹⁶ Ω m² in the ab plane and 1100 along c, with a harmonic mean of 1300. A product of over 999 isn't given as a value, since it is only rough, and the k-mesh's noise can make it far too low.", "In this method it has few carriers, whose number rests on a slight overlap of the bands, so these figures are only rough.", "The remaining notes are on the crystal's structure and ground state.", "The ground state's bands, in r²SCAN, touch or overlap only slightly, and that functional can close a real gap."]}, "run_times": {"this_property": ["r²SCAN single point with band energies (12 atoms, 245 k-points, bands at 60 k-points): 12 s on 4 vCPUs (AMD EPYC).", "r²SCAN single point with band energies, 8 runs (12 atoms, 245 k-points): from 12 s (bands at 144 k-points) to 49 s (bands at 2,370 k-points) on 16 vCPUs, summing to 3.1 min.", "BoltzTraP2, band interpolation and Boltzmann transport, 5 runs (12 atoms, 5 bands): from 3 s (60 irreducible k-points) to 38 s (2,370 irreducible k-points) on 4 vCPUs (AMD EPYC), summing to 55 s.", "Together these used 54 vCPU-minutes."]}}